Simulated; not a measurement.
{"formula": "CaIn", "space_group": "Pm-3m", "property": "plasma frequency and Fermi velocity", "method": {"name": "r²SCAN", "program": "The DFT code and BoltzTraP2 26.3.1", "known_error": "In our tests on 28 metals, its plasma frequencies missed the measured ones by 13% in the median and were mostly too high, most of all in the magnets Fe and FeSn, at 1.7 and 2.6 times the measured."}, "notes": ["BoltzTraP2 interpolated the bands from 330 irreducible k-points. The sums over the Fermi surface are at 300 K, without spin–orbit coupling. The plasma frequency is Drude's, unscreened. All electrons are taken to have one mean free path λ, which isn't calculated. Correlations that make electrons heavier are left out.", "The remaining notes are on the crystal's structure and ground state.", "A real form can lie above another if it is made at high pressure or temperature. DFT can also misrank two forms, as r²SCAN puts rutile above anatase, and hcp Co above bcc."], "caution": "The crystal's structure or ground state is in some doubt; see the notes after the results.", "structure": {"cell": {"a": 3.839}, "sites": [["Ca", "1a", 0, 0, 0], ["In", "1b", 0.5, 0.5, 0.5]], "relaxed_in": "r²SCAN", "starting_structure": "a guess, made by putting other elements into another crystal's structure, and relaxing or resizing it with learned potentials"}, "values": {"plasma_frequency_eV": 6.5, "rms_fermi_velocity_1e5_m_per_s": 10.4, "resistivity_times_mean_free_path_1e-16_ohm_m2": 12.3}, "ground_state": {"method": "r²SCAN", "program": "dft", "energy_above_hull_meV_per_atom": 7, "magnetic_order": "none"}, "notes_on_the_results": {"notes": ["On their own k-mesh, these sums have 0.42 states per eV and atom at the Fermi level.", "The remaining notes are on the crystal's structure and ground state.", "The crystal's relaxation began in space group Pmma with 4 atoms in the primitive cell, and ended within 0.03 Å of the higher symmetry of space group Pm-3m.", "The crystal lies 7 meV per atom above another structure of this formula, one from the Materials Project in space group I4/mmm."]}, "run_times": {"this_property": ["r²SCAN single point with band energies, 5 runs (2 atoms, 686 k-points): from 5 s (bands at 60 k-points) to 11 s (bands at 140 k-points) on 4 vCPUs, summing to 37 s.", "BoltzTraP2, band interpolation and Boltzmann transport, 3 runs (2 atoms, 3 bands): from 5 s (60 irreducible k-points) to 8 s (330 irreducible k-points) on 4 vCPUs (AMD EPYC), summing to 19 s.", "Together these used 3.7 vCPU-minutes."]}}